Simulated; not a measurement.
{"formula": "Ti6RhGa5", "space_group": "Immm", "property": "magnetic ground state among collinear orders", "method": {"name": "r²SCAN", "program": "dft", "known_error": "On metals with no moment on V to Ni or in an f shell in our tests, it told rightly whether a magnet has a net moment or is an antiferromagnet in 4 of 7, gave moments to 7 of 18 that have no magnetic order, and made weak magnets' moments several times too large. Its competing phases and elements may have used any of our builds. Put on one zero, their energies agreed within 0.13 meV per atom in nine of ten, but about one magnetic run in fifty ended in another state."}, "notes": ["The moments are spins alone, and a site's is that within a sphere whose radius is about 0.4 of its atom's shortest bond.", "A label such as Ti1 counts that element's sites, in the structure's order."], "caution": "Some of these results are doubtful; see the notes after them.", "values": {"magnetic_order": "antiferromagnetic", "kind_of_order_is_decided_in_this_method": true, "net_moment_μB_per_formula_unit": 0.0, "site_moments_μB": {"Ti1": [0.44, -0.44], "Ti2": [0.47, -0.47]}, "list_of_orders": [{"order": "spins opposed in half of the Ti2–Ti2 pairs at 2.78 Å, half of the Ti1–Ti2 pairs at 2.80 Å, none of the Ti1–Ti1 pairs at 3.86 Å, none of the Ti2–Ti2 pairs at 3.90 Å and none at 3.95 Å", "energy_meV_per_magnetic_atom": -7.0}, {"order": "the ground state's order (spins opposed in half of the Ti2–Ti2 pairs at 2.78 Å, half of the Ti1–Ti2 pairs at 2.80 Å, none of the Ti1–Ti1 pairs at 3.86 Å, all of the Ti2–Ti2 pairs at 3.90 Å and none at 3.95 Å)", "energy_meV_per_magnetic_atom": -6.3}, {"order": "spins opposed in all of the Ti2–Ti2 pairs at 2.78 Å, none of the Ti1–Ti2 pairs at 2.80 Å, none of the Ti1–Ti1 pairs at 3.86 Å, none of the Ti2–Ti2 pairs at 3.90 Å and none at 3.95 Å", "energy_meV_per_magnetic_atom": -6.2}, {"order": "spins opposed in none of the Ti2–Ti2 pairs at 2.78 Å, all of the Ti1–Ti2 pairs at 2.80 Å, none of the Ti1–Ti1 pairs at 3.86 Å, none of the Ti2–Ti2 pairs at 3.90 Å and none at 3.95 Å (0.3 μB on Ti)", "energy_meV_per_magnetic_atom": 0}]}, "structure": {"cell": {"a": 3.903, "b": 7.882, "c": 11.99}, "sites": [["Ti", "4g", 0, 0.2454, 0], ["Ti", "8l", 0, 0.2493, 0.3329], ["Rh", "2b", 0, 0.5, 0.5], ["Ga", "2c", 0.5, 0.5, 0], ["Ga", "4i", 0, 0, 0.1615], ["Ga", "4j", 0.5, 0, 0.3354]], "relaxed_in": "r²SCAN", "starting_structure": "a calculated one from the Alexandria database"}, "ground_state": {"method": "r²SCAN", "program": "dft", "energy_above_hull_meV_per_atom": 25}, "notes_on_the_results": {"notes": ["By their coarse meshes of k-points, the list's energies can be several meV off.", "Spins are opposed in half of the Ti2–Ti2 pairs at 2.79 Å and in half of the Ti1–Ti2 pairs at 2.80 Å. The spins form (110) layers 1.8 Å apart, two up and two down. DFT often gives a metal weak moments that the real one lacks, so this one's may not be real.", "This is the lowest state found from 27 collinear starts. The list's distances and energies, per Ti, are from rougher runs with fewer k-points, on the structure relaxed from parallel spins. With the two compared states relaxed and with the full k-points, this state lies 8.0 meV per Ti below the state that parallel spins led to. The order that is lowest in the list has no final run to set against this one, so the pattern of the opposed spins is in doubt. Some spins of a parallel start turned over by themselves, so there is no relaxed parallel state to compare with. The list leaves out further states, from −3.6 up.", "In its magnetic order, a distortion shifts atoms by up to 0.01 Å, which is averaged out in the structure that is given."]}}